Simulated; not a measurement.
{"property": "core-level binding energies and their shifts (XPS)", "surface": "hydroxylated wurtzite ZnO(0001), with 5.6 bridging OH per nm²", "species": "SiH3(NSi2H6) (trisilylamine), after a reaction on the surface. It is split into H8NSi3 (bonded to the surface's O and Zn) and H (bonded to the surface's Zn). Within the adsorbate 2 Si–H bonds opened and 1 Si–H bond formed. Within the slab 6 Zn–O and 1 O–H bonds opened and 1 O–H bond formed.", "structure_from": "r²SCAN+rVV10 in our DFT code relaxed it, after a search with a learned potential. That search was for the whole adsorbate and met this product on the way, so other products may lie lower, and the barrier to it wasn't calculated. In that functional it lies at -2.57 eV from the clean slab and the free adsorbate.", "series": ["Core levels of the products of the adsorption of the monoaminosilanes on hydroxylated wurtzite ZnO(0001), with 5.6 bridging OH per nm², changing the amino group", "Core levels of the products of the adsorption of SiH3(NSi2H6) on hydroxylated (0001) faces of semiconductors, changing the compound", "Core levels of the products of the adsorption of SiH3(NSi2H6) on hydroxylated crystalline oxides, changing the oxide"], "slab": "The slab was cut from the bulk crystal, with 4 bilayers, of which the lowest 2 are held. It has one OH for every two top Zn, at places that were sought with the learned potential PET-MAD and ranked in r²SCAN+rVV10. Its back has H on half of the O, which fills its bands. Here its cell has 21 H, 54 O, 48 Zn, 3 Si and N in all, on 1.08 nm², which makes 0.92 of the added species per nm². The slab is undoped, so the field of the crystal's spontaneous polarisation isn't screened by carriers.", "definition": "A binding energy is the energy that takes one electron out of that atom's core shell, with the other electrons relaxed and the nuclei held, as in the main line of an X-ray photoelectron spectrum (XPS). It counts from the clean face's vacuum level, with the substrate's own lines held where they are on the clean face, as spectra are aligned in practice. A measured spectrum counts from the sample's Fermi level, and so lies several eV lower, so it's the distances between the lines here, the substrate's included, that compare with one. A shift is this line less the other, so that a positive one is a higher binding energy. Its initial-state part is the change in the depth of the shell's Kohn–Sham level without a hole, and its final-state part is the rest, which is negative where the hole is better screened. Satellites, multiplets and vibrations are left out.", "method": "Plane-wave PAW DFT in VASP 6.6.1, in r²SCAN, HSE06 and PBEsol, all on that one structure, with a cutoff of 450 eV, real-space projectors, Gaussian smearing of 0.05 eV, the Γ point, and the Coulomb kernel cut off across the vacuum. The PAW files are H, O, Zn, Si_GW and N_GW. Each energy is the difference of two self-consistent total energies, with and without the hole (ΔSCF). The hole is spherical and has no spin, and the rest of the core is frozen. The runs have no spin. The electron leaves the slab. Our own classical correction turns the thin slab, with a hole in every cell, into a thick solid with one hole. It treats the hole as a charge in a layered dielectric (after Komsa and Pasquarello, Phys. Rev. Lett. 110, 095505, 2013), whose permittivity is the slab's own answer to a field in r²SCAN. With a hole the bands' fillings are held, with few or no empty bands, so VASP's warnings of too few bands and of their order are expected. The energy is minimised until a step gains under 3 meV, or for at most 16 steps (twice, if those still gain over 30), in PBEsol from the ground state's orbitals, and then in each other functional from the last one's. That aims at the state which grows out of the ground state, though where the hole pulls an empty level down, electrons can drift into it. Charges are Bader's, from critic2, and count the hole's own. They're only a rough guide to a shift, since a hole makes its atom's basin swell, and the border between two atoms of one element moves easily. So a species' gain of Bader electrons overstates what the hole draws from the slab, most of all where its atom is bonded to the surface. A bond here is a distance within about 0.4 Å of the sum of two covalent radii. For H that is 0.3 Å, so a line's fragment may be named without an H that bridges to the surface.", "scale": "The calculation gives only differences, so each functional is made to match one measured line of each element, which no shift depends on: Si 2p3/2 at 107.1 eV in SiH4 gas (our estimate from the 107.3 eV that Ozaki et al., 2016 give for Si 2p, which we take for the doublet's centre); N 1s at 405.52 eV in NH3 gas (as given by Jana and Herbert, 2023); Zn 2p3/2 at 1021.8 eV from the Fermi level in zinc (as given by the X-Ray Data Booklet), with HSE06 made to match r²SCAN on ZnMe2 gas instead; O 1s at 539.9 eV in H2O gas (as given by Ozaki et al., 2016). ", "known_errors": "Our lab check was on OH, water and small molecules on oxides, half of them on TiO₂. r²SCAN missed 14 measured shifts between two lines of one element in one sample by 0.30 eV on average, or 11% of their mean size (HSE06 by 0.31 eV and PBEsol by 0.29 eV), and by 1.1 at most, and had the right sign in 14 of the 14 of 0.2 eV or more. It missed 4 distances between lines of unlike elements by 0.34 eV on average, or 0.16% (HSE06 by 0.26 eV and PBEsol by 0.53 eV), and by 0.5 at most. That met our own marks. It had no case like this one, with such a species on this sort of substrate, so these values' errors may be larger. The scale of Zn is set in a metallic crystal, and carries over to other materials less well. On such scales r²SCAN's binding energies of gases were off from measurements by -0.1 to +0.1 eV for Sn, -1.2 to -0.3 eV for Ti, -1.1 to -0.3 eV for Cr, +0.3 to +0.4 eV for Fe and +0.2 to +0.9 eV for Co (at most 0.3%), and no other element was tested. A distance between such a line and another element's has that error too, and shifts between like compounds should be surer. On the molecules by which we chose the PAW files, r²SCAN's shifts differed on average from those of all-electron PySCF, whose whole core relaxes, by 0.18 eV for Si (7%; 6 molecules; 0.11 eV in the final-state part alone), 0.04 eV for N (1%; 8 molecules; 0.02 eV in the final-state part alone), 0.14 eV for Zn (6%; 3 molecules; 0.29 eV in the final-state part alone) and 0.03 eV for O (2%; 8 molecules; 0.05 eV in the final-state part alone). In tests on a few insulators and semiconductors, a line moved by 0.03 eV on average and 0.16 at most with the holes twice as far apart, at the same coverage (21 holes, in PBEsol); by 0.03 eV on average and 0.10 at most with a thicker slab (9 holes, in PBEsol); by 0.01 eV on average and 0.08 at most with a finer k-mesh (15 holes, in PBEsol); by 0.03 eV on average and 0.13 at most with a cutoff of 600 eV and exact projectors (9 holes, in r²SCAN). Between our thin slabs of one compound, the distance of the substrate's own lines from each other varies by up to about 0.4 eV (0.7 in SrTiO₃). No shift of a surface species from a free molecule was checked against measurements, and such a one also has the error of the face's vacuum level. The lines are for this coverage, and include the field of the species in the other cells. In three PBEsol tests outside metals, a quarter of the coverage moved a line by 0.14 to 0.37 eV, or 14 to 27% of the species' change to the vacuum level. A line also depends on its structure: bonds 0.02 Å shorter moved one molecule's Hf 4f by 0.22 eV.", "not_calculated": "The lines of 3 further sorts of atom in or beside the species.", "substrate": {"about": "Its own lines are of a hole on one atom near the clean slab's middle, which is only 5 Å under its outermost atoms, moved by their initial-state shifts to the mean of that element's atoms there.", "doubt": "This polar slab has a field of its own, which tilted the inner levels by about 0.14 eV a bilayer in a PBEsol test of one ending. That lowers the top's lines against the substrate's own by roughly 0.2 eV, which isn't taken out, and can be most of a shift.", "binding_energy_eV": {"Zn 2p3/2": {"r²SCAN": 1024.07, "HSE06": 1024.06, "PBEsol": 1024.09}, "O 1s": {"r²SCAN": 533.28, "HSE06": 533.11, "PBEsol": 533.52}}, "standard_deviation_of_those_atoms'_levels_in_r²SCAN_eV": {"Zn": 0.13, "O": 0.07}, "electronic_permittivity_in_the_slab's_middle_in_r²SCAN": 4.5, "change_of_the_vacuum_level_from_the_clean_face's_in_r²SCAN_eV": 1.42}, "lines": [{"line": "Si 2p3/2", "atom": "Si1", "which_is": "Si in H8NSi3, bonded to 2 H and N, and to O of the surface", "atoms_like_it_with_itself": 1, "bond_lengths_ang": {"H": [1.49, 1.49], "N": [1.8], "surface O": [1.6]}, "height_over_the_clean_face's_outermost_heavy_atom_ang": 1.6, "binding_energy_eV": {"r²SCAN": 104.46, "HSE06": 104.46, "PBEsol": 104.4}, "shifts": [{"from": "free SiH3(NSi2H6)'s Si bonded to 3 H and N", "eV": {"r²SCAN": -2.69, "HSE06": -2.69, "PBEsol": -2.7}, "initial-state_part_in_r²SCAN_eV": -1.42, "final-state_part_in_r²SCAN_eV": -1.27}], "in_r²SCAN": {"bader_charge_without_and_with_the_hole_e": [2.88, 2.48], "species'_gain_of_bader_electrons_with_the_hole": 0.37, "correction_for_the_hole's_images_already_included_eV": 3.25}}, {"line": "Si 2p3/2", "atom": "Si2", "which_is": "Si in H8NSi3, bonded to 2 H and N, and to O of the surface", "atoms_like_it_with_itself": 1, "bond_lengths_ang": {"H": [1.48, 1.48], "N": [1.76], "surface O": [1.69]}, "height_over_the_clean_face's_outermost_heavy_atom_ang": 1.4, "binding_energy_eV": {"r²SCAN": 104.98, "HSE06": 105.01, "PBEsol": 104.86}, "shifts": [{"from": "free SiH3(NSi2H6)'s Si bonded to 3 H and N", "eV": {"r²SCAN": -2.18, "HSE06": -2.14, "PBEsol": -2.25}, "initial-state_part_in_r²SCAN_eV": -0.73, "final-state_part_in_r²SCAN_eV": -1.45}], "in_r²SCAN": {"bader_charge_without_and_with_the_hole_e": [2.87, 2.35], "species'_gain_of_bader_electrons_with_the_hole": 0.35, "correction_for_the_hole's_images_already_included_eV": 3.2}}, {"line": "N 1s", "atom": "N3", "which_is": "N in H8NSi3, bonded to 3 Si, and to Zn of the surface", "atoms_like_it_with_itself": 1, "bond_lengths_ang": {"Si": [1.76, 1.8, 1.82], "surface Zn": [2.15]}, "height_over_the_clean_face's_outermost_heavy_atom_ang": 0.9, "binding_energy_eV": {"r²SCAN": 401.19, "HSE06": 401.21, "PBEsol": 401.35}, "shifts": [{"from": "free SiH3(NSi2H6)'s N bonded to 3 Si", "eV": {"r²SCAN": -2.68, "HSE06": -2.66, "PBEsol": -2.66}, "initial-state_part_in_r²SCAN_eV": -1.03, "final-state_part_in_r²SCAN_eV": -1.65}], "in_r²SCAN": {"bader_charge_without_and_with_the_hole_e": [-2.25, -1.73], "species'_gain_of_bader_electrons_with_the_hole": 0.29, "correction_for_the_hole's_images_already_included_eV": 3.17}}, {"line": "Si 2p3/2", "atom": "Si4", "which_is": "Si in H8NSi3, bonded to 4 H and N", "atoms_like_it_with_itself": 1, "bond_lengths_ang": {"H": [1.49, 1.52, 1.57, 1.65], "N": [1.82]}, "height_over_the_clean_face's_outermost_heavy_atom_ang": 1.4, "binding_energy_eV": {"r²SCAN": 104.04, "HSE06": 104.11, "PBEsol": 103.98}, "shifts": [{"from": "free SiH3(NSi2H6)'s Si bonded to 3 H and N", "eV": {"r²SCAN": -3.11, "HSE06": -3.04, "PBEsol": -3.13}, "initial-state_part_in_r²SCAN_eV": -1.27, "final-state_part_in_r²SCAN_eV": -1.84}], "in_r²SCAN": {"bader_charge_without_and_with_the_hole_e": [2.71, 1.92], "species'_gain_of_bader_electrons_with_the_hole": 0.28, "correction_for_the_hole's_images_already_included_eV": 3.17}}, {"line": "Zn 2p3/2", "atom": "Zn5", "which_is": "surface Zn bonded to 3 O, and to N of the species", "atoms_like_it_with_itself": 1, "bond_lengths_ang": {"O": [1.95, 1.95, 2.01], "species N": [2.15]}, "height_over_the_clean_face's_outermost_heavy_atom_ang": -1.3, "binding_energy_eV": {"r²SCAN": 1024.49, "HSE06": 1024.49, "PBEsol": 1024.45}, "shifts": [{"from": "the substrate's own line", "eV": {"r²SCAN": 0.42, "HSE06": 0.43, "PBEsol": 0.37}, "initial-state_part_in_r²SCAN_eV": 0.42, "final-state_part_in_r²SCAN_eV": 0.0}], "in_r²SCAN": {"bader_charge_without_and_with_the_hole_e": [1.25, 1.83], "correction_for_the_hole's_images_already_included_eV": 2.94}}, {"line": "O 1s", "atom": "O6", "which_is": "surface O bonded to Zn, and to Si of the species", "atoms_like_it_with_itself": 1, "bond_lengths_ang": {"Zn": [1.95], "species Si": [1.6]}, "hydrogen_bonds": ["accepted from O, 1.56 Å from the H"], "height_over_the_clean_face's_outermost_heavy_atom_ang": 0.6, "binding_energy_eV": {"r²SCAN": 533.84, "HSE06": 533.72, "PBEsol": 533.97}, "shifts": [{"from": "the substrate's own line", "eV": {"r²SCAN": 0.56, "HSE06": 0.6, "PBEsol": 0.45}, "initial-state_part_in_r²SCAN_eV": -0.33, "final-state_part_in_r²SCAN_eV": 0.89}], "in_r²SCAN": {"bader_charge_without_and_with_the_hole_e": [-1.51, -0.88], "correction_for_the_hole's_images_already_included_eV": 3.12}}, {"line": "Zn 2p3/2", "atom": "Zn7", "which_is": "surface Zn bonded to H and 3 O", "atoms_like_it_with_itself": 1, "bond_lengths_ang": {"H": [1.61], "O": [1.97, 1.99, 2.03]}, "height_over_the_clean_face's_outermost_heavy_atom_ang": -1.2, "binding_energy_eV": {"r²SCAN": 1024.07, "HSE06": 1024.02, "PBEsol": 1024.09}, "shifts": [{"from": "the substrate's own line", "eV": {"r²SCAN": 0.0, "HSE06": -0.04, "PBEsol": 0.0}, "initial-state_part_in_r²SCAN_eV": 0.23, "final-state_part_in_r²SCAN_eV": -0.23}], "in_r²SCAN": {"bader_charge_without_and_with_the_hole_e": [1.1, 1.69], "correction_for_the_hole's_images_already_included_eV": 2.93}}, {"line": "O 1s", "atom": "O8", "which_is": "surface O bonded to 2 H and Zn", "atoms_like_it_with_itself": 1, "bond_lengths_ang": {"H": [0.96, 1.02], "Zn": [2.06]}, "hydrogen_bonds": ["donated to O, 1.56 Å from the H"], "height_over_the_clean_face's_outermost_heavy_atom_ang": 0.6, "binding_energy_eV": {"r²SCAN": 536.54, "HSE06": 536.51, "PBEsol": 536.47}, "shifts": [{"from": "the substrate's own line", "eV": {"r²SCAN": 3.26, "HSE06": 3.39, "PBEsol": 2.95}, "initial-state_part_in_r²SCAN_eV": 1.37, "final-state_part_in_r²SCAN_eV": 1.89}], "in_r²SCAN": {"bader_charge_without_and_with_the_hole_e": [-1.31, -0.83], "correction_for_the_hole's_images_already_included_eV": 3.08}}], "agreement_of_the_functionals": {"shifts_whose_sign_they_agree_on": 7, "shifts_whose_sign_they_disagree_on": 0, "other_shifts_within_0.1_eV_of_zero_in_one_or_more": 1, "their_mean_span": "0.12 eV, or 6% of the shifts' mean size"}, "clean_face's_top_atoms'_binding_energies_in_r²SCAN_eV": ["O bonded to H and 3 Zn, 0.0 Å deep: 534.63", "Zn bonded to 5 O, 1.1 Å deep: 1024.53", "Zn bonded to 4 O, 1.4 Å deep: 1024.38", "O bonded to 4 Zn, 1.7 Å deep: 533.29", "O bonded to 4 Zn, 2.1 Å deep: 533.06"], "structure": {"about": "In Å, with z along the outward normal. The atoms with lines are numbered, and the rest of the species and the slab's nearest atoms follow.", "cell_ang": [[11.174, 0.0, 0.0], [-5.587, 9.677, 0.0], [0.0, 0.0, 24.0]], "atoms": ["Si1 0.00 0.00 0.00", "Si2 -0.78 -2.95 -0.18", "N3 0.26 -1.63 -0.71", "Si4 1.92 -2.21 -0.23", "Zn5 0.30 -1.75 -2.86", "O6 -0.16 1.23 -1.01", "Zn7 -2.58 -0.15 -2.78", "O8 -2.23 2.76 -0.96", "H -1.19 -0.16 0.88", "H 1.19 0.19 0.87", "H 2.51 -1.02 -1.21", "H 2.80 -1.74 0.88", "H 2.56 -3.29 -1.10", "H -1.06 -2.99 1.27", "H -0.34 -4.24 -0.76", "H 1.23 -3.34 0.62", "H -2.94 2.26 -0.54", "H -1.42 2.14 -0.90", "H -2.77 -0.35 -1.20", "O -2.27 -2.77 -0.96", "Zn 3.14 -0.26 -2.72", "Zn 3.16 -3.46 -2.82", "O 1.25 -0.16 -3.47", "O -1.52 -1.69 -3.55", "Zn 0.27 1.44 -2.90", "O -4.41 -0.17 -3.52", "O -1.58 1.38 -3.57", "O 1.16 -3.50 -3.33", "Zn -2.54 2.97 -2.99", "H -2.57 -1.81 -0.99", "H -0.90 -6.51 -0.67", "Zn 0.16 -5.16 -2.87", "H 5.00 -3.62 -0.65", "O -0.82 -6.59 -1.63", "O 5.07 -3.50 -1.60", "H 4.88 -0.20 -0.62", "O 4.99 -0.17 -1.57", "O 3.92 -1.86 -3.59", "Zn 1.20 -3.42 -5.35", "Zn -2.50 -3.28 -3.01"]}, "run_times": ["the ground state of a slab in VASP, in PBEsol and then r²SCAN and then HSE06, with its answer to a field (127 atoms): 2,182 s on 16 vCPUs (AMD EPYC).", "a core hole of a slab in VASP, in PBEsol and then r²SCAN and then HSE06, 8 runs (127 atoms): 1,260 to 2,588 s each on 16 vCPUs (AMD EPYC, Intel Xeon)."]}